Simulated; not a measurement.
{"formula": "Ca2ZrPt3Ge4", "space_group": "P-4m2", "property": "electric field gradients and quadrupole couplings", "method": {"name": "r²SCAN", "program": "dft", "known_error": "These runs use's own PAW data, which differ from the ground state's."}, "notes": ["The gradients are for atoms at rest. Vzz is the tensor's principal value of largest size. A coupling is the size of eQVzz/h, for the isotope's tabulated quadrupole moment Q (Stone, IAEA, INDC(NDS)-0833, 2021). A site's number counts its element's sites in the structure's order.", "Spin–orbit coupling is left out, which can move the gradients at and beside Pt. In our tests it moved some heavy elements' by next to nothing, and Bi's in Bi₂Se₃ by over half."], "caution": "Some of these results are doubtful; see the notes after them.", "structure": {"cell": {"a": 4.212, "c": 11.099}, "sites": [["Ca", "2g", 0, 0.5, 0.2582], ["Zr", "1a", 0, 0, 0], ["Pt", "1b", 0.5, 0.5, 0], ["Pt", "2g", 0, 0.5, 0.6221], ["Ge", "1c", 0.5, 0.5, 0.5], ["Ge", "1d", 0, 0, 0.5], ["Ge", "2g", 0, 0.5, 0.8476]], "relaxed_in": "r²SCAN", "starting_structure": "a calculated one from the Alexandria database"}, "values": {"sites": {"Ca": {"Vzz_1e21_V_per_m2": 1.23, "asymmetry": 0.55, "isotope": "43Ca", "quadrupole_coupling_size_MHz": 1.21, "highest_NQR_line_MHz": 0.251}, "Zr": {"Vzz_1e21_V_per_m2": 2.41, "asymmetry": 0.0, "isotope": "91Zr", "quadrupole_coupling_size_MHz": 10.3, "highest_NQR_line_MHz": 3.08}, "Pt1": {"Vzz_1e21_V_per_m2": 4.89, "asymmetry": 0.0, "Vzz_axis": "along c"}, "Pt2": {"Vzz_1e21_V_per_m2": -14.6, "asymmetry": 0.17, "Vzz_axis": "along c (towards a neighbouring Ge)"}, "Ge1": {"Vzz_1e21_V_per_m2": -6.5, "asymmetry": 0.0, "isotope": "73Ge", "quadrupole_coupling_size_MHz": 30.8, "highest_NQR_line_MHz": 5.14}, "Ge2": {"Vzz_1e21_V_per_m2": -8.02, "asymmetry": 0.0, "isotope": "73Ge", "quadrupole_coupling_size_MHz": 38.0, "highest_NQR_line_MHz": 6.33}, "Ge3": {"Vzz_1e21_V_per_m2": -12.9, "asymmetry": 0.94, "isotope": "73Ge", "quadrupole_coupling_size_MHz": 61.0, "highest_NQR_line_MHz": 9.4}}}, "ground_state": {"method": "r²SCAN", "program": "dft", "energy_above_hull_meV_per_atom": 110, "magnetic_order": "none"}, "notes_on_the_results": {"notes": ["By Löwdin's projections in the DFT code, Pt1's d orbitals hold 8.96 electrons, and dxy + dx²−y² − (dxz + dyz)/2 − dz² is −0.03, with z along the axis of Vzz; Pt2's d orbitals hold 8.99 electrons, and dxy + dx²−y² − (dxz + dyz)/2 − dz² is −0.04, with z along the axis of Vzz. These counts move charge from anions to cations, so they compare only between sites with like neighbours, and to about 0.03 electron. A positive imbalance makes Vzz more positive, but uneven p orbitals, which aren't counted, often outweigh it.", "The gradient at Pt1 and Pt2 is what is left of large parts that cancel.", "At Ca, Zr, Ge1, Ge2 and Ge3, a coarser mesh of k-points may change the gradient by up to a quarter, or by 0.04 × 10²¹ V/m² where it is small.", "We haven't compared a gradient at Pt1 and Pt2 with measurement, so the known error doesn't cover it.", "Where the asymmetry is near 1, Vzz's sign and axis say little."]}, "run_times": {"this_property": ["r²SCAN single point with electric field gradients (10 atoms, 1,960 k-points): 3.0 min on 4 vCPUs (Intel Xeon).", "r²SCAN single point with electric field gradients on a coarser k-mesh as a check (10 atoms, 968 k-points): 67 s on 4 vCPUs (Intel Xeon).", "r²SCAN single point (10 atoms, 432 k-points): 39 s on 4 vCPUs (Intel Xeon).", "Together these used 19 vCPU-minutes."]}}